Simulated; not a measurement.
{"formula": "Zn2MnSbO6", "space_group": "P2_1/m", "property": "band gap", "method": {"name": "HSE06, without phonons or spin–orbit coupling, but for the values that name the coupling", "program": "dft", "known_error": "In our tests on 44 magnetic insulators of 3d metals, HSE06 missed the measured gap, mostly an edge of absorption, by 0.7 eV on average, and was usually too wide."}, "notes": ["Whether the gap is direct is judged in the zone of the magnetic cell, which is twice as large as the crystal's primitive cell and folds its bands.", "That is with the moments along c, and is only an estimate, since a magnet's band edges may be other states in the two methods.", "The remaining notes are on the crystal's structure and ground state.", "r²SCAN+U can choose the wrong magnetic order, or give one to a crystal that really has none."], "structure": {"cell": {"a": 5.25, "b": 7.557, "c": 5.279, "beta": 93.97}, "sites": [["Zn", "2e", 0.0156, 0.25, 0.5403], ["Zn", "2e", 0.5545, 0.25, 0.0217], ["Mn", "2a", 0, 0, 0], ["Sb", "2d", 0.5, 0, 0.5], ["O", "2e", 0.4123, 0.25, 0.6286], ["O", "2e", 0.9196, 0.25, 0.8988], ["O", "4f", 0.1931, 0.5714, 0.6547], ["O", "4f", 0.3219, 0.0634, 0.169]], "relaxed_in": "r²SCAN+U (U = 1.7 eV on Mn)", "starting_structure": "a calculated one from the Alexandria database"}, "values": {"band_gap_eV": 2.29, "gap_type": "indirect", "least_direct_gap_eV": 2.44, "band_gap_with_spin_orbit_eV": 2.29, "sizes_of_the_largest_moments_within_atomic_spheres_μB": {"Mn": 3.35}}, "ground_state": {"method": "r²SCAN+U", "program": "dft", "energy_above_hull_meV_per_atom": 85, "band_gap_eV": 0.91, "band_gap_with_spin_orbit_eV": 0.91, "magnetic_order": "antiferromagnetic"}, "notes_on_the_results": {"notes": ["Spin–orbit coupling doesn't change the gap in r²SCAN+U on this structure, and so is taken not to change HSE06's."]}, "run_times": {"this_property": ["HSE06 single point with band energies (40 atoms, 16 k-points, bands at 4 k-points, spin-polarised): 56 s on 16 vCPUs (AMD EPYC)."]}}